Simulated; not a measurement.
{"formula": "TmB2C2", "space_group": "P4/mbm", "property": "Seebeck coefficient against doping and temperature", "of": {"carriers": "holes"}, "method": {"name": "Boltzmann equation at a constant relaxation time, on r²SCAN's bands with spin–orbit coupling", "program": "VASP 6.6.1 and BoltzTraP2 26.3.1", "known_error": "In our tests on six undoped semimetals at 300 K, it had the wrong sign in four, and missed the measured coefficients by 9 to 177 μV/K. In later tests with our DFT code on ScAs and WSi₂, whose bands overlap by over 1 eV, it had the right signs, and missed their small coefficients by up to 7 μV/K. Our only test on a doped crystal whose bands overlap by over 0.1 eV in r²SCAN was Cu₃SbSe₄, which is really a semiconductor, and there it missed measured coefficients by up to 340 μV/K."}, "notes": ["The bands are VASP's, with its own PAW files, since our DFT code can't give spin–orbit coupling with the PAW files that we made to hold 4f in the core. So their gap without the coupling can differ from the ground state's.", "Each mass is that of one parabolic band with as many holes and the same conductivity or Seebeck coefficient. Those are of the holes alone, and count the undoped crystal's own among them. The Seebeck mass is null where no such band was found.", "The values without an axis are for grains of all orientations side by side.", "While one sign of carrier conducts, the coefficient depends on how the relaxation time changes with energy, and not on its length. The second set of values has scattering in proportion to the density of states, which in doped crystals missed measurements by more, nearly always falling short, and sometimes had the wrong sign. Among undoped semimetals it had the measured sign in CoSi, NbP, NbAs, TaAs and ScAs, but on r²SCAN's bands not in Fe₂VAl.", "Doping only moves the Fermi level in the static crystal's bands, which is crude at 10²¹ per cm³. Phonon drag and polarons are left out, and whether the crystal can be so doped or so heated isn't calculated.", "The remaining notes are on the crystal's structure and ground state.", "Tm is calculated as trivalent, with its 4f electrons held in the core, so their moment and levels are left out. Its PAW file is pslibrary's, regenerated with an added f projector that was set by agreement with VASP."], "caution": "Some of these results are doubtful; see the notes after them.", "values": {"seebeck_coefficient_microvolt_per_K": null}, "structure": {"cell": {"a": 5.309, "c": 3.472}, "sites": [["Tm", "2a", 0, 0, 0], ["B", "4h", 0.1359, 0.6359, 0.5], ["C", "4h", 0.3373, 0.8373, 0.5]], "relaxed_in": "r²SCAN", "starting_structure": "a measured one from the Crystallography Open Database"}, "ground_state": {"method": "r²SCAN", "program": "our DFT code", "energy_above_hull_meV_per_atom": 0, "magnetic_order_without_4f_moments": "none"}, "notes_on_the_results": {"notes": ["The interpolation misses further points by about 15 meV, which is more than our check allows. So the figures are only a guide, and aren't counted as this crystal's values.", "The undoped crystal's own electrons and holes change the coefficient by 10 μV/K or more up to 10²¹ per cm³ at 300 K, up to 10²¹ at 600 K and up to 10²¹ at 900 K, and the second set's often at heavier doping and lower temperature too. Those values, of which some even have their sign reversed, hang on the overlap, and on giving electrons and holes the same relaxation time. r²SCAN can close a real gap.", "The bands have an overlap of 2.54 eV, against an overlap of 2.56 eV without spin–orbit coupling. A narrow gap or an overlap can change much with the method, and these results with it. The 4f electrons of Tm are held in the core. That leaves out their moments, which would scatter the carriers, and their levels, which may lie in the gap and trap them.", "Within 0.3 eV of their top, the valence bands have maxima at a point near k = (0.5, 0.5, 0.23) (2 valleys) and at a point near k = (0.5, 0, 0.12) (4 valleys, 0.04 eV lower). Here k is in the reciprocal axes of the conventional cell. Valleys with a barrier of under 15 meV between them count as one.", "BoltzTraP2 interpolated the bands from 820 k-points that symmetry leaves distinct, and misses further points in and around the overlap by about 15 meV.", "If the real crystal has a gap, even HSE06 may leave it too narrow or closed, since the structure was relaxed without one, which can move the bonds that set it.", "The undoped values hang on the overlap, and the coefficient above all on the assumption that electrons and holes have the same relaxation time. At 900 K the two sets disagree even in its sign, so the bands alone don't settle it.", "No doping that was calculated gives the coefficient the carriers' own sign, so they have no power factor."]}, "run_times": {"this_property": ["VASP, r²SCAN single point, 2 runs (10 atoms): 23 s (48 k-points, light settings) and 60 s (448 k-points) on 4 vCPUs (Intel Xeon).", "VASP, r²SCAN single point with band energies (10 atoms, 432 k-points, bands at 138 k-points): 4.2 min on 4 vCPUs (AMD EPYC).", "VASP, r²SCAN+SOC single point with band energies, 4 runs (10 atoms, 504 k-points): from 5.0 min (bands at 54 k-points) to 23 min (bands at 261 k-points) on 16 vCPUs, summing to 57 min.", "BoltzTraP2, band interpolation and Boltzmann transport (10 atoms, 16 bands, 820 irreducible k-points): 36 s on 4 vCPUs (AMD EPYC).", "BoltzTraP2, band interpolation and search for valleys (10 atoms, 16 bands, 820 irreducible k-points): 28 s on 4 vCPUs (AMD EPYC).", "Together these used 16 vCPU-hours."]}}